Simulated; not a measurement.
{"formula": "BaCu2As2", "space_group": "I4/mmm", "property": "Bader charges", "method": {"name": "r²SCAN, with Bader's analysis of the density", "program": "our DFT code", "known_error": "In our tests on over 100 crystals, our DFT code's and VASP's mean charges of an element differed by 0.01 e in the median, and by about 0.3 e at most, in perchlorates, where our DFT code's match a calculation with all the electrons."}, "notes": ["A Bader charge is not an oxidation state: in a salt it's usually smaller, and in an alloy it also counts how the atoms share the space.", "Our own script averages the atoms' charges, and gives any maximum of the density on a bond between two like atoms of a non-metal or metalloid to those atoms.", "Electrons between the atoms, as in an electride, count as an atom's unless the density has a maximum there."], "caution": "The crystal's structure or ground state is in some doubt; see the notes after the results.", "structure": {"cell": {"a": 4.186, "c": 11.878}, "sites": [["Ba", "2a", 0, 0, 0], ["Cu", "4d", 0, 0.5, 0.25], ["As", "4e", 0, 0, 0.3571]], "relaxed_in": "r²SCAN", "starting_structure": "a calculated one from the Materials Project"}, "values": {"mean_charges_e": {"Ba": 1.32, "Cu": 0.17, "As": -0.83}, "mean_basin_volumes_Å3": {"Ba": 25.8, "Cu": 14.2, "As": 25.0}}, "ground_state": {"method": "r²SCAN", "program": "our DFT code", "energy_above_hull_meV_per_atom": 8, "magnetic_order": "none"}, "notes_on_the_results": {"notes": ["The remaining notes are on the crystal's structure and ground state.", "Learned potentials relaxed some other structures of this formula and put them higher, and DFT didn't calculate them, so one may still be lower."]}, "run_times": {"this_property": ["Our DFT code, r²SCAN single point with Bader charges (5 atoms, 800 k-points): 10 s on 4 vCPUs (AMD EPYC)."]}}